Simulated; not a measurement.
{"formula": "Ti2MoFe", "space_group": "P4/mmm", "property": "optical response and colour of a metal", "method": {"name": "r²SCAN", "program": "dft", "known_error": "In our tests on 21 metals, its reflectance near 633 nm missed the measured one by 4 percentage points in the median, but by 19 to 28 in copper, TiN and AuAl₂, and in an earlier test by 38 in VN."}, "notes": ["The spectrum is that of independent particles, without local fields or spin–orbit coupling. The free electrons' damping isn't calculated, but taken as 0.1 eV. The transitions between bands are smeared by 0.1 eV, and their lifetimes, which would smooth peaks and dips, are left out.", "A reflectance is a flat surface's at normal incidence, and the colour is that of its mirror reflection in daylight. They and ε are means over polarisations. The film is free-standing and has that mean ε, and the sunlight is AM1.5G. The sphere is far smaller than the wavelength, and a value for a range is a mean over photon energy. The dip is the lowest clear local minimum from 390 to 750 nm, and its place is only rough.", "These are the figures of the magnetic order that is given, and can change much with that order. The plasma energy and colour can be far off if the moments are false.", "The lowest plasmon is taken as the first energy at which ε₁ rises through zero with an ε₂ under 2, or under 5 if that zero is sharp. The strongest peak of energy loss can lie far higher. Over 8 eV ε₁ often grazes zero, so the plasmon can be many eV wide, and another zero could have counted. Its energy hasn't been tested against measurement.", "The remaining notes are on the crystal's structure and ground state.", "r²SCAN puts the magnetic metals Cr, Fe and Co too low in energy beside many of their compounds, so one that has been made can seem unstable, most of all where that element is among its competing phases.", "r²SCAN can give a metal moments that are too large, or that the real one lacks, and can choose the wrong order."], "values": {"unscreened_plasma_energy_of_free_electrons_eV": 4.85, "least_unscreened_plasma_energy_over_polarisations_eV": 2.64, "polarisation_of_plasmon_and_onset": "across c", "lowest_plasmon_eV": 11.76, "interband_onset_eV": null, "reflectance_percent": {"450 nm": 53, "550 nm": 53, "633 nm": 55, "650 nm": 56}, "permittivity_at_633_nm": {"ε1": -1.4, "ε2": 20}, "dip_in_reflectance": {"wavelength_nm": 480, "reflectance_percent": 53}, "interband_ε2": {"0.5 eV": 101, "0.75 eV": 77, "1 eV": 54, "1.25 eV": 35, "1.5 eV": 28, "2 eV": 20, "3 eV": 21, "5 eV": 11}, "plasmonic_quality_−ε1/ε2_at_633_nm": 0.07, "colour_CIELAB": {"L*": 78, "a*": 0, "b*": 1, "C*": 1}, "sunlight_absorbed_by_an_opaque_piece_percent": 36, "daylight_through_a_10_nm_film_percent": 21, "width_of_hyperbolic_range_eV": 0.0, "absorption_of_a_small_sphere_in_water_um2_per_um3": {"400 to 700 nm": 12, "700 to 1350 nm": 4.1}, "mean_interband_ε2_from_800_to_2500_nm": 55}, "structure": {"cell": {"a": 3.091, "c": 6.158}, "sites": [["Ti", "2g", 0, 0, 0.2588], ["Mo", "1c", 0.5, 0.5, 0], ["Fe", "1d", 0.5, 0.5, 0.5]], "relaxed_in": "r²SCAN", "starting_structure": "a calculated one from the Alexandria database"}, "ground_state": {"method": "r²SCAN", "program": "dft", "energy_above_hull_meV_per_atom": 85, "magnetic_order": "antiferromagnetic"}, "notes_on_the_results": {"notes": ["The free electrons' plasma energy is 4.85 eV (5.6 across c and 2.6 along c). The plasmon is given for light polarised across c, where the crystal conducts best. That polarisation's ε₁ first rises through zero at 2.89 eV, but with an ε₂ of 18 that is too damped to count as a plasmon. The lowest zero that is sharp, or has little loss, is the plasmon at 11.76 eV.", "For light polarised across c, the ε₂ of the transitions between bands is already over 1 at 0.3 eV, the lowest energy that is looked at, so no onset is given. A clear window, in which it stays under 1 just above the plasmon, is looked for only where the plasmon lies under 5 eV.", "At 633 nm, by axis, ε is −3.1 + 21i across c and 1.9 + 18i along c. Depending on the polarisation, it reflects 57% across c and 50% along c, a contrast of 8 points by the unrounded values.", "The absorption of a small sphere of it in water has no strong, clear peak between 0.5 and 5 eV, but rises to 41 μm² per μm³ by 5 eV. The sphere's plasmon needs ε₁ near −3.5 and a small ε₂.", "From 1.91 eV to 2.89 eV, ε₁ is negative for one polarisation and positive for another, and that is the widest of several such stretches. But to count as hyperbolic it has to be larger in size than ε₂ in both, and no such range is 0.05 eV wide. Within that stretch it comes nearest at 1.99 eV, where ε is −3.0 + 21i across c and 2.8 + 18i along c."]}, "run_times": {"this_property": ["r²SCAN single point with independent-particle optics (8 atoms, 1,800 k-points, 900-point k-mesh for the optics, 133 bands, k·p interpolation between the k-points, spin-polarised): 66 s on 16 vCPUs (AMD EPYC)."]}}